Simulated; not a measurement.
{"formula": "Ba2(PO4)I", "space_group": "P2_1/c", "property": "effective masses", "method": {"name": "r²SCAN without spin–orbit coupling or phonons, as the bare bands' conductivity masses, averaged over each edge's carriers at 300 K", "program": "The DFT code and BoltzTraP2 26.3.1", "known_error": "We have no test on bands as narrow as its holes', whose masses depend strongly on the functional, and whose real carriers often hop as small polarons, while in our tests the electrons' masses of 12 semiconductors were 8% off HSE06's."}, "notes": ["A carrier's mass is the harmonic mean over directions.", "The distance to the next band is the least at one k-point, among the states within 0.1 eV of the edge.", "Spin–orbit coupling on its heavy atoms can change the masses markedly.", "Coordinates of k are in the reciprocal axes of the conventional cell.", "The remaining notes are on the crystal's structure and ground state.", "The gap in r²SCAN is typically 20 to 30% too narrow, by our tests.", "With spin–orbit coupling a gap in r²SCAN is usually too narrow, so it needn't be nearer the real one than the gap without."], "caution": "The crystal's structure or ground state is in some doubt; see the notes after the results.", "values": {"electron_mass_mₑ": 0.52, "electron_masses_by_direction_mₑ": {"at 4° from the normal to the bc plane": 0.97, "across that direction": 0.42}, "electron_density_of_states_mass_mₑ": 0.53, "effective_density_of_conduction_states_at_300_K_per_cm3": 9.7e+18, "conduction_bottom_at": "Γ", "distance_to_the_next_conduction_band_eV": 0.33, "hole_mass_mₑ": 3.1, "hole_masses_by_direction_mₑ": {"along b": 1.3, "along c": 5.7, "normal to the bc plane": 42}, "hole_density_of_states_mass_mₑ": 4.6, "effective_density_of_valence_states_at_300_K_per_cm3": 2.5e+20, "valence_top_at": "zone-boundary point k = (0.5, 0, 0)", "distance_to_the_next_valence_band_eV": 0.0}, "structure": {"cell": {"a": 9.455, "b": 9.275, "c": 8.887, "beta": 111.42}, "sites": [["Ba", "4e", 0.1588, 0.1923, 0.0398], ["Ba", "4e", 0.2492, 0.6724, 0.9503], ["P", "4e", 0.0374, 0.5559, 0.2376], ["O", "4e", 0.0654, 0.1023, 0.7064], ["O", "4e", 0.0954, 0.5828, 0.4225], ["O", "4e", 0.1166, 0.6658, 0.1644], ["O", "4e", 0.1368, 0.0843, 0.3326], ["I", "4e", 0.4956, 0.0788, 0.7559]], "relaxed_in": "r²SCAN", "starting_structure": "a calculated one from the Materials Project"}, "ground_state": {"method": "r²SCAN", "program": "dft", "energy_above_hull_meV_per_atom": 0, "magnetic_order": "none"}, "notes_on_the_results": {"notes": ["The remaining notes are on the crystal's structure and ground state.", "The ground state's band edges weren't searched for again with spin–orbit coupling, so its gap with that may be too wide."]}, "run_times": {"this_property": ["r²SCAN single point with band energies, 6 runs (32 atoms, 16 k-points): from 17 s (bands at 26 k-points) to 77 s (bands at 320 k-points) on 16 vCPUs (AMD EPYC), summing to 4.7 min.", "BoltzTraP2, band interpolation and Boltzmann transport (32 atoms, 12 bands, 476 irreducible k-points): 12 s on 4 vCPUs (AMD EPYC).", "Together these used 77 vCPU-minutes."]}}